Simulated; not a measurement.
{"formula": "Ba2CaMg2", "space_group": "P2_1/m", "property": "relaxed structure and formation energy", "method": {"name": "r²SCAN", "program": "dft", "known_error": "On alloys and other crystals with few anions or none in our tests, it missed measured formation enthalpies by 0.05 eV per atom and volumes by 1.5% on average. Its competing phases and elements may have used any of our builds. Put on one zero, their energies agreed within 0.13 meV per atom in nine of ten, but about one magnetic run in fifty ended in another state."}, "notes": ["A learned potential took the relaxation's first steps, and DFT finished it. No distortion of lower symmetry was looked for, except any that an order of spins or orbitals brings, so the crystal may be unstable against one.", "The hull is built from a list of measured and predicted phases of these elements, in the same method. Most of those were relaxed by a learned potential and then loosely by DFT, which in a few left the potential's cell as it was.", "The states at the Fermi level are averaged over about 0.1 eV.", "A label such as Ba1 counts that element's sites, in the structure's order.", "The formation energy is relative to bcc Ba, fcc Ca and hcp Mg.", "Our list of phases has no other structure of this formula, so none was compared."], "caution": "Some of these results are doubtful; see the notes after them.", "structure": {"cell": {"a": 7.833, "b": 5.914, "c": 9.777, "beta": 108.65}, "sites": [["Ba", "2e", 0.113, 0.25, 0.3984], ["Ba", "2e", 0.14, 0.25, 0.9245], ["Ca", "2e", 0.562, 0.25, 0.7669], ["Mg", "2e", 0.5975, 0.25, 0.4328], ["Mg", "2e", 0.6156, 0.25, 0.1247]], "relaxed_in": "r²SCAN", "before_relaxation": {"source": "a calculated one from the Alexandria database", "space_group": "P2_1/m", "cell": {"a": 7.854, "b": 5.88, "c": 9.716, "beta": 110.19}, "sites": [["Ba", "2e", 0.1146, 0.25, 0.4005], ["Ba", "2e", 0.141, 0.25, 0.9245], ["Ca", "2e", 0.5649, 0.25, 0.7711], ["Mg", "2e", 0.5969, 0.25, 0.4364], ["Mg", "2e", 0.6192, 0.25, 0.1298]]}}, "values": {"formation_energy_eV_per_atom": -0.015, "energy_above_hull_meV_per_atom": 64, "cohesive_energy_eV_per_atom": 1.93, "band_gap_eV": 0.0, "states_at_fermi_level_per_eV_per_atom": 0.69, "unenhanced_sommerfeld_coefficient_mJ_per_K2_per_mol_of_atoms": 1.63, "density_g_per_cm3": 2.81, "volume_Å3_per_atom": 42.91, "magnetic_order": "ferromagnetic", "kind_of_order_is_decided_in_this_method": true, "net_moment_μB_per_formula_unit": 0.21, "dimensions_of_bonding": 3, "is_polar": false, "nearest_neighbours_Å": {"Mg–Mg": 3.06, "Ca–Mg": 3.36, "Ba–Mg": 3.61}, "neighbours": {"Ba1": "5 Mg at 3.70 to 4.16 Å, 3 Ca (1 at 4.15 and 2 at 4.52 Å) and 5 Ba (2 at 4.25, 2 at 4.32 and 1 at 4.70 Å)", "Ba2": "3 Mg (1 at 3.61 and 2 at 3.64 Å), 4 Ca (1 at 4.07, 1 at 4.29 and 2 at 4.33 Å) and 5 Ba (2 at 4.22, 2 at 4.32 and 1 at 4.70 Å)", "Ca": "6 Mg at 3.36 to 3.57 Å and 7 Ba at 4.07 to 4.52 Å", "Mg1": "1 Mg at 3.06 Å, 3 Ca (1 at 3.36 and 2 at 3.54 Å) and 4 Ba (1 at 3.70, 2 at 3.77 and 1 at 4.16 Å) [2 more Mg at 3.75 Å]", "Mg2": "1 Mg at 3.06 Å, 3 Ca (1 at 3.39 and 2 at 3.57 Å) and 4 Ba (1 at 3.61, 2 at 3.64 and 1 at 3.96 Å) [2 more Mg at 3.89 Å]"}, "lowest_mixture_of_other_formulas": [{"formula": "CaMg2", "space_group": "P6_3/mmc", "share_of_atoms": 0.6, "formation_energy_eV_per_atom": -0.131, "structure_is_from": "the Materials Project"}, {"formula": "Ba", "share_of_atoms": 0.4}], "energy_above_that_mixture_meV_per_atom": 64}, "notes_on_the_results": {"notes": ["DFT often gives a metal weak moments that the real one lacks, so this one's may not be real."]}, "run_times": {"relaxation_and_ground_state": ["The learned potential PET-MAD, first guess at the structure, which DFT may not use (10 atoms): 13 s on 4 vCPUs (AMD EPYC).", "r²SCAN single point, 2 runs (10 atoms): 12 s (72 k-points, light settings) and 30 s (24 k-points, spin-polarised) on 4 vCPUs (AMD EPYC).", "r²SCAN single point, 10 runs (spin-polarised, light settings): from 13 s (10 atoms, 72 k-points) to 47 s (20 atoms, 45 k-points) on 16 vCPUs (AMD EPYC), summing to 4.5 min.", "r²SCAN relaxation, 4 runs (10 atoms): from 15 s (96 k-points, 7 steps) to 57 s (96 k-points, spin-polarised, 6 steps) on 16 vCPUs (AMD EPYC), summing to 2.2 min.", "r²SCAN single point with band energies (10 atoms, 210 k-points, bands at 180 k-points, spin-polarised): 53 s on 16 vCPUs (AMD EPYC).", "Together these used 2.1 vCPU-hours."]}}